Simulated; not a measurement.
{"material": "amorphous SiO₂/largely crystalline HfO₂ with an oxide layer of 50% In and 50% Nb, at 10.9×10¹⁴ cations/cm²", "family": "thinner and thicker dipole layers between amorphous silica and largely crystalline hafnia", "design": {"dopant": "Nb", "codopant": "In", "share": 50, "cations": 12}, "added_cations_1e14_per_cm2": {"In": 5.44, "Nb": 5.44}, "method": "Learned potentials made this structure. NEP89 quenched the two films, and PET-MAD relaxed them, and then, with every mass set to 25 u, melted the middle of the stack at 5000 K, held it at 3200 K for 4.5 ps, cooled it to 1400 K in 9 ps and then to 100 K, and relaxed it. r²SCAN at 500 eV (PAW, Γ point, dipole correction) then relaxed it for up to 12 steps, towards 0.12 eV/Å. Atoms tagged 0 stayed where the potentials put them, and those tagged 2 moved as one body. The undoped stacks' and crystalline oxides' values were calculated beforehand in the DFT code, with the same PAW files. A threshold shift is the vacuum step of a blank, which is the same stack with a layer of HfO₂, less this stack's. The blank's layer has as many cations as this one. What HSE06 adds to the blank is taken from a blank with eight. No cell was tested for whether bonds still join the silica to the hafnia.", "check_against_measurements": "At this dose the method failed its check. With La, Al and Y, mean shifts from the blank were 0.37 V off, where predicting no shift gives 0.29, though the three came out in the measured order. From the stack with no layer, which wasn't the check's zero, they were 0.20 V off. The measured values were interpolated or scaled from other doses, and the other elements and quantities are unchecked at this one. No measured shift was compared for In. No measured shift was compared for Nb.", "limits": "There is no silicon channel, gate metal or fixed charge, and the layer was put at the interface by hand. The potentials have no explicit long-range electrostatics. PET-MAD's energies favour large dipoles more than r²SCAN's do, so it probably exaggerates differences between layers. The slab's free faces can set its gap. The melt's height is fixed by an assumed volume for each oxide, which the added thickness mostly repeats.", "note": "This is one small glass. Its step scatters from glass to glass by 0.6 to 1.2 V, depending on the layer, so only the mean of many is a prediction. A state's shares are as the DFT code divides it among the atoms, and another division would give other shares.", "zero_of_the_shifts": "The blank only adds HfO₂ to HfO₂, which should shift nothing, yet its vacuum step lies 0.41 ± 0.05 V from that of the stack with no layer, for an unknown cause. So the zero of these shifts is unsure by about that much, and those from the blank were mostly more negative than the measured ones. This layer's mean shift is negative from the blank and positive from the stack with no layer, so the calculation doesn't show which way it moves a threshold.", "threshold_shift_of_all_cells_V": {"mean": -0.185, "standard_error": 0.071, "cells": 127, "mean_from_the_stack_with_no_layer": 0.226}, "r2SCAN": {"vacuum_step_hafnia_less_silica_eV": -1.746, "slab_gap_eV": 3.232, "highest_filled_state_shares": {"O": 0.95, "Si": 0.03, "Hf": 0.0, "In": 0.01, "Nb": 0.01}, "lowest_empty_state_shares": {"O": 0.33, "Si": 0.0, "Hf": 0.06, "In": 0.04, "Nb": 0.57}, "threshold_shift_V": 0.221, "largest_force_left_eV_per_angstrom": 0.064, "dopants": {"In": {"effective_coordination_number": 4.57, "oxygen_bond_angstrom": 2.108, "share_of_its_oxygens_on_Si": 0.22, "share_of_its_oxygens_on_Hf": 0.59}, "Nb": {"effective_coordination_number": 4.45, "oxygen_bond_angstrom": 1.896, "share_of_its_oxygens_on_Si": 0.08, "share_of_its_oxygens_on_Hf": 0.52}}, "Si_O_Si_bridges": 44, "oxygens_on_one_Si": 8, "O_O_bonds": 0}, "structure_from_the_learned_potentials": {"cell_angstrom": [10.5, 10.5, 31.0], "elements": "O O Si Si O O O O O Si O O O Si Si Si O O Si O Si O O Si O Si O Si O O O O O O O Si Si O Si O Si Si Si O O O Si Si O Si O O O O Si O O Si O O O O O O Si O O O O O Si O Hf O O O O Hf Hf Hf O O O O O Hf O Hf O Hf O O O O Hf Hf O O Hf O O O Hf Hf Hf O O O O Hf O O Hf O O Hf Hf O O O O O O O O Hf O Hf O O O O Hf O O O Hf Hf O Hf O O Hf O In O O Nb O Nb O O O O O O In O O O In In Nb O O Nb O O O O In O O In O O O Nb O Nb", "tags": "010111000101001111101011001110110110000000100001010000011011101101010011221212221111212121112222121211121222112221121122122111121112122122211212111111111111111111111111111111111111", "positions_angstrom": [[4.548, 9.423, 6.34], [9.89, 3.594, 9.316], [1.286, 8.733, 8.949], [0.665, 2.698, 9.758], [5.573, 1.863, 12.286], [3.281, 0.994, 10.611], [8.358, 1.677, 8.51], [8.595, 7.397, 7.804], [8.01, 4.345, 7.616], [4.733, 6.492, 10.279], [7.079, 8.586, 5.851], [0.263, 1.954, 11.123], [4.397, 6.359, 8.727], [4.321, 5.8, 7.231], [5.227, 8.711, 12.033], [2.627, 10.24, 11.415], [8.82, 8.479, 10.322], [7.832, 6.588, 14.953], [8.842, 6.828, 13.662], [0.946, 1.65, 8.492], [9.322, 7.293, 9.284], [2.76, 8.645, 8.262], [5.879, 1.286, 9.715], [6.623, 3.076, 12.426], [8.089, 6.135, 5.624], [7.242, 4.876, 6.271], [6.698, 9.431, 11.743], [4.376, 1.901, 9.823], [4.741, 8.053, 10.626], [6.336, 0.711, 5.368], [6.236, 6.029, 10.671], [3.534, 5.717, 11.064], [6.229, 2.314, 7.408], [5.372, 7.644, 13.227], [2.674, 3.679, 12.533], [0.662, 1.818, 6.882], [0.393, 9.435, 6.275], [3.767, 2.085, 8.342], [6.037, 2.273, 5.81], [2.039, 2.406, 6.306], [8.977, 3.139, 8.079], [6.831, 1.205, 8.408], [0.044, 0.934, 12.353], [0.237, 0.528, 5.976], [6.647, 10.227, 7.787], [4.456, 2.57, 5.669], [3.451, 2.866, 6.925], [8.323, 9.196, 11.725], [1.895, 8.942, 5.833], [3.055, 4.162, 11.048], [9.952, 2.892, 6.797], [6.951, 3.549, 5.299], [3.434, 4.455, 7.207], [9.718, 8.455, 5.681], [8.378, 7.651, 6.216], [4.38, 3.39, 10.466], [1.849, 3.773, 10.027], [3.227, 8.516, 6.688], [9.265, 0.005, 11.931], [10.38, 6.664, 14.091], [1.113, 9.954, 15.29], [3.613, 6.975, 6.36], [7.875, 2.455, 13.218], [7.336, 3.808, 11.141], [6.135, 9.835, 6.29], [8.788, 5.924, 9.993], [0.512, 7.299, 9.126], [8.636, 8.312, 13.056], [0.296, 9.447, 7.888], [5.799, 5.492, 6.665], [7.672, 5.397, 11.04], [1.683, 9.369, 10.391], [1.532, 0.128, 24.172], [5.367, 8.882, 23.692], [1.254, 7.185, 22.037], [0.164, 0.132, 25.644], [7.096, 4.103, 18.198], [9.369, 1.877, 25.272], [1.531, 7.128, 24.17], [9.369, 8.876, 25.274], [9.876, 5.43, 16.955], [7.702, 0.616, 15.316], [1.197, 0.09, 22.084], [6.425, 5.426, 20.233], [5.412, 7.131, 25.65], [10.325, 8.98, 18.27], [8.224, 0.127, 25.7], [4.996, 5.23, 21.644], [2.644, 1.878, 23.888], [10.421, 5.418, 21.516], [3.894, 9.662, 12.28], [9.216, 2.169, 19.626], [0.165, 7.13, 25.645], [8.224, 3.628, 25.699], [4.116, 8.876, 25.276], [6.781, 7.128, 24.177], [9.507, 2.175, 16.761], [0.117, 5.384, 23.687], [2.622, 0.131, 20.555], [7.892, 1.878, 23.888], [9.002, 5.383, 19.975], [9.2, 0.139, 21.338], [5.483, 5.543, 18.313], [1.532, 3.628, 24.171], [5.2, 8.884, 21.599], [8.223, 7.127, 25.701], [5.412, 0.13, 25.649], [7.893, 5.379, 23.887], [1.209, 3.664, 21.901], [5.154, 1.842, 21.59], [7.895, 8.877, 23.888], [5.413, 3.63, 25.651], [4.116, 5.377, 25.277], [1.121, 7.558, 17.613], [9.21, 3.619, 21.736], [4.117, 1.876, 25.277], [7.781, 3.689, 20.195], [6.562, 7.237, 22.028], [0.117, 8.882, 23.688], [5.366, 5.382, 23.693], [3.99, 0.134, 22.037], [0.164, 3.629, 25.643], [2.971, 3.629, 25.699], [1.286, 5.858, 19.863], [3.967, 3.534, 21.919], [10.374, 1.956, 21.55], [8.026, 3.774, 15.432], [6.781, 0.127, 24.177], [6.681, 8.984, 20.098], [6.524, 3.56, 21.928], [4.098, 7.125, 18.236], [2.972, 0.127, 25.699], [7.768, 7.058, 20.323], [0.117, 1.883, 23.686], [2.645, 8.878, 23.884], [6.532, 0.123, 21.993], [9.368, 5.378, 25.273], [6.78, 3.628, 24.177], [5.365, 1.883, 23.693], [7.915, 5.285, 16.692], [3.803, 1.716, 20.017], [2.971, 7.128, 25.698], [10.445, 8.746, 21.607], [2.644, 5.378, 23.886], [4.04, 2.537, 13.425], [5.722, 5.526, 16.288], [6.68, 1.739, 20.047], [2.256, 0.638, 16.085], [0.923, 3.722, 18.749], [8.686, 2.09, 14.867], [9.223, 7.073, 21.875], [3.476, 1.277, 14.874], [8.188, 5.81, 12.546], [1.232, 9.02, 19.993], [8.272, 10.289, 18.345], [1.212, 1.633, 20.06], [5.876, 6.002, 14.247], [1.666, 2.215, 16.825], [9.255, 8.438, 19.848], [9.438, 8.506, 16.523], [7.625, 9.43, 16.469], [2.68, 7.346, 20.128], [0.141, 2.043, 18.16], [3.856, 9.107, 20.041], [0.678, 0.212, 17.926], [7.705, 0.136, 20.128], [1.509, 0.208, 12.508], [10.264, 1.618, 13.819], [5.705, 4.137, 13.363], [4.042, 4.881, 19.658], [2.583, 3.472, 20.223], [3.333, 10.054, 17.273], [2.986, 7.788, 15.462], [0.807, 7.898, 15.389], [4.083, 7.035, 21.612], [2.344, 5.173, 16.807], [7.17, 6.773, 18.231], [1.011, 5.515, 17.849], [5.746, 8.727, 16.23], [4.045, 8.363, 16.813]]}, "structure_after_r2SCAN": {"cell_angstrom": [10.5, 10.5, 31.0], "elements": "O O Si Si O O O O O Si O O O Si Si Si O O Si O Si O O Si O Si O Si O O O O O O O Si Si O Si O Si Si Si O O O Si Si O Si O O O O Si O O Si O O O O O O Si O O O O O Si O Hf O O O O Hf Hf Hf O O O O O Hf O Hf O Hf O O O O Hf Hf O O Hf O O O Hf Hf Hf O O O O Hf O O Hf O O Hf Hf O O O O O O O O Hf O Hf O O O O Hf O O O Hf Hf O Hf O O Hf O In O O Nb O Nb O O O O O O In O O O In In Nb O O Nb O O O O In O O In O O O Nb O Nb", "tags": "010111000101001111101011001110110110000000100001010000011011101101010011221212221111212121112222121211121222112221121122122111121112122122211212111111111111111111111111111111111111", "positions_angstrom": [[4.548, 9.423, 6.34], [9.899, 3.595, 9.311], [1.286, 8.733, 8.949], [0.68, 2.708, 9.75], [5.653, 1.795, 12.223], [3.32, 0.972, 10.601], [8.358, 1.677, 8.51], [8.595, 7.397, 7.804], [8.01, 4.345, 7.616], [4.762, 6.478, 10.268], [7.079, 8.586, 5.851], [0.302, 1.956, 11.114], [4.397, 6.359, 8.727], [4.321, 5.8, 7.231], [5.311, 8.698, 11.99], [2.689, 10.205, 11.39], [8.846, 8.482, 10.286], [8.001, 6.551, 14.876], [8.961, 6.769, 13.544], [0.946, 1.65, 8.492], [9.334, 7.288, 9.264], [2.76, 8.645, 8.262], [5.889, 1.288, 9.71], [6.725, 2.989, 12.345], [8.089, 6.135, 5.624], [7.242, 4.876, 6.271], [6.771, 9.441, 11.727], [4.39, 1.898, 9.812], [4.838, 8.045, 10.577], [6.336, 0.711, 5.368], [6.246, 5.954, 10.645], [3.559, 5.723, 11.067], [6.229, 2.314, 7.408], [5.48, 7.602, 13.15], [2.721, 3.677, 12.544], [0.662, 1.818, 6.882], [0.393, 9.435, 6.275], [3.767, 2.085, 8.342], [6.037, 2.273, 5.81], [2.039, 2.406, 6.306], [8.977, 3.139, 8.079], [6.831, 1.205, 8.408], [0.127, 0.906, 12.319], [0.237, 0.528, 5.976], [6.647, 10.227, 7.787], [4.456, 2.57, 5.669], [3.451, 2.866, 6.925], [8.387, 9.186, 11.695], [1.895, 8.942, 5.833], [3.07, 4.169, 11.051], [9.952, 2.892, 6.797], [6.951, 3.549, 5.299], [3.434, 4.455, 7.207], [9.718, 8.455, 5.681], [8.378, 7.651, 6.216], [4.389, 3.379, 10.477], [1.863, 3.784, 10.03], [3.227, 8.516, 6.688], [9.351, -0.027, 11.914], [10.514, 6.548, 13.861], [1.376, 9.76, 15.065], [3.613, 6.975, 6.36], [7.988, 2.338, 13.094], [7.409, 3.746, 11.056], [6.135, 9.835, 6.29], [8.806, 5.916, 9.958], [0.512, 7.299, 9.126], [8.717, 8.268, 12.999], [0.296, 9.447, 7.888], [5.799, 5.492, 6.665], [7.695, 5.343, 10.974], [1.706, 9.348, 10.392], [1.816, -0.046, 23.946], [5.65, 8.709, 23.467], [1.544, 7.023, 21.811], [0.447, -0.042, 25.419], [7.337, 3.958, 18.008], [9.653, 1.704, 25.046], [1.815, 6.955, 23.945], [9.653, 8.703, 25.049], [10.128, 5.242, 16.719], [7.837, 0.484, 15.237], [1.48, -0.087, 21.855], [6.677, 5.277, 20.032], [5.696, 6.958, 25.425], [10.574, 8.816, 18.044], [8.507, -0.046, 25.474], [5.254, 5.05, 21.438], [2.928, 1.704, 23.662], [10.683, 5.239, 21.288], [3.951, 9.609, 12.244], [9.438, 1.944, 19.456], [0.448, 6.957, 25.419], [8.507, 3.455, 25.473], [4.4, 8.703, 25.05], [7.064, 6.955, 23.951], [9.662, 2.103, 16.625], [0.4, 5.21, 23.462], [2.902, -0.042, 20.331], [8.176, 1.705, 23.662], [9.257, 5.208, 19.751], [9.474, -0.056, 21.128], [5.706, 5.378, 18.124], [1.815, 3.455, 23.945], [5.489, 8.719, 21.376], [8.507, 6.954, 25.476], [5.696, -0.044, 25.423], [8.176, 5.206, 23.662], [1.484, 3.488, 21.676], [5.422, 1.671, 21.364], [8.178, 8.704, 23.663], [5.696, 3.456, 25.425], [4.4, 5.204, 25.051], [1.36, 7.373, 17.385], [9.484, 3.45, 21.511], [4.4, 1.703, 25.052], [8.036, 3.515, 19.97], [6.847, 7.083, 21.816], [0.401, 8.709, 23.462], [5.65, 5.209, 23.468], [4.269, -0.026, 21.814], [0.447, 3.456, 25.417], [3.255, 3.455, 25.473], [1.521, 5.712, 19.648], [4.232, 3.351, 21.712], [10.631, 1.772, 21.327], [8.132, 3.69, 15.267], [7.065, -0.046, 23.951], [6.96, 8.828, 19.888], [6.794, 3.389, 21.702], [4.324, 6.968, 18.07], [3.255, -0.046, 25.474], [8.036, 6.895, 20.114], [0.4, 1.709, 23.46], [2.929, 8.705, 23.659], [6.817, -0.033, 21.773], [9.652, 5.204, 25.047], [7.064, 3.455, 23.951], [5.649, 1.71, 23.467], [8.163, 5.185, 16.534], [4.065, 1.551, 19.788], [3.254, 6.954, 25.472], [10.726, 8.569, 21.379], [2.928, 5.205, 23.66], [4.13, 2.515, 13.336], [5.902, 5.4, 16.137], [6.916, 1.565, 19.811], [2.45, 0.465, 15.909], [1.113, 3.57, 18.584], [8.772, 1.985, 14.766], [9.506, 6.894, 21.659], [3.669, 1.147, 14.736], [8.196, 5.764, 12.487], [1.504, 8.862, 19.749], [8.538, 10.093, 18.126], [1.46, 1.448, 19.827], [6.041, 5.943, 14.12], [1.866, 2.087, 16.636], [9.538, 8.244, 19.625], [9.703, 8.345, 16.292], [7.856, 9.197, 16.235], [2.954, 7.171, 19.909], [0.385, 1.895, 17.935], [4.137, 8.939, 19.839], [0.901, 0.051, 17.667], [7.989, -0.012, 19.899], [1.59, 0.201, 12.476], [10.387, 1.564, 13.799], [5.825, 4.064, 13.28], [4.28, 4.702, 19.464], [2.832, 3.29, 20.0], [3.519, 9.843, 17.065], [3.21, 7.548, 15.258], [1.047, 7.709, 15.156], [4.366, 6.862, 21.392], [2.61, 4.971, 16.657], [7.422, 6.634, 18.031], [1.25, 5.351, 17.646], [5.951, 8.532, 16.038], [4.253, 8.164, 16.603]]}, "run_times": ["melt and quench of 2 cells with the learned potential PET-MAD, 64 runs (180 atoms): 2,372 to 5,645 s each on 4 vCPUs (AMD EPYC, Intel Xeon).", "r²SCAN relaxation, 128 runs (180 atoms): 135 to 1,018 s each on 16 vCPUs (AMD EPYC, Intel Xeon).", "HSE06 single point, 4 runs (180 atoms): 771 to 895 s each on 16 vCPUs (AMD EPYC)."]}